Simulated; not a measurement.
{"formula": "Fe2CrO5", "space_group": "Cmcm", "property": "magnetic ground state among collinear orders", "method": {"name": "r²SCAN+U (U = 2.5 eV on Fe and 1 eV on Cr)", "program": "dft", "known_error": "On oxides and halides with a U in our tests, it told rightly whether a magnet has a net moment or is an antiferromagnet in 158 of 184, missed measured ordered moments by 0.3 μB on average, and gave an order to 10 of 11 that really have none. Its competing phases and elements may have used any of our builds. Put on one zero, their energies agreed within 0.13 meV per atom in nine of ten, but about one magnetic run in fifty ended in another state."}, "notes": ["The moments are spins alone, and a site's is that within a sphere whose radius is about 0.4 of its atom's shortest bond.", "A label such as O2 counts that element's sites, in the structure's order.", "In our tests on oxides, the gap in r²SCAN with a U missed measured ones by 0.5 eV on average, and was about as often too wide as too narrow."], "caution": "Some of these results are doubtful; see the notes after them.", "values": {"magnetic_order": "antiferromagnetic", "kind_of_order_is_decided_in_this_method": true, "net_moment_μB_per_formula_unit": 0.0, "site_moments_μB": {"Fe": [3.88, -3.88], "Cr": [1.63, -1.63], "O2": [0.19, -0.19, 0.03, -0.03], "O3": [0.07, -0.07]}, "list_of_orders": [{"order": "the ground state's order (spins opposed in half of the Fe–Fe pairs at 3.01 Å, all of the Cr–Fe pairs at 3.09 Å, half at 3.66 Å, all of the Fe–Fe pairs at 3.71 Å and all of the Cr–Cr pairs at 3.71 Å)", "energy_meV_per_magnetic_atom": -95}, {"order": "spins opposed in all of the Fe–Fe pairs at 3.01 Å, half of the Cr–Fe pairs at 3.09 Å, half at 3.66 Å, all of the Fe–Fe pairs at 3.71 Å and all of the Cr–Cr pairs at 3.71 Å", "energy_meV_per_magnetic_atom": -93}, {"order": "spins opposed in all of the Fe–Fe pairs at 3.01 Å, all of the Cr–Fe pairs at 3.09 Å, none at 3.66 Å, all of the Fe–Fe pairs at 3.71 Å and all of the Cr–Cr pairs at 3.71 Å", "energy_meV_per_magnetic_atom": -90}, {"order": "spins opposed in none of the Fe–Fe pairs at 3.01 Å, all of the Cr–Fe pairs at 3.09 Å, all at 3.66 Å, all of the Fe–Fe pairs at 3.71 Å and all of the Cr–Cr pairs at 3.71 Å", "energy_meV_per_magnetic_atom": -88}, {"order": "Cr opposed to Fe (spins opposed in none of the Fe–Fe pairs at 3.01 Å, all of the Cr–Fe pairs at 3.09 Å, all at 3.66 Å, none of the Fe–Fe pairs at 3.71 Å and none of the Cr–Cr pairs at 3.71 Å)", "energy_meV_per_magnetic_atom": -18.8}, {"order": "parallel spins", "energy_meV_per_magnetic_atom": 0}]}, "structure": {"cell": {"a": 3.676, "b": 9.855, "c": 9.818}, "sites": [["Fe", "8f", 0, 0.1394, 0.0647], ["Cr", "4c", 0, 0.8213, 0.25], ["O", "4c", 0, 0.257, 0.25], ["O", "8f", 0, 0.0499, 0.6188], ["O", "8f", 0, 0.3049, 0.5838]], "relaxed_in": "r²SCAN+U (U = 2.5 eV on Fe and 1 eV on Cr)", "starting_structure": "a calculated one from the Alexandria database"}, "ground_state": {"method": "r²SCAN+U", "program": "dft", "energy_above_hull_meV_per_atom": 82}, "notes_on_the_results": {"notes": ["By their coarse meshes of k-points, the list's energies can be several meV off.", "Another structure of this formula, one from the Materials Project in space group C2/c, lies 22 meV per atom below the crystal.", "Spins are opposed in half of the Fe–Fe pairs at 3.03 Å and in all of the Cr–Fe pairs at 3.11 Å. The pairs that O bridges at over 140° are Cr–O–Fe at 3.62 Å (150°), half opposed; Cr–O–Cr at 3.68 Å (142°), all opposed; and Fe–O–Fe at 3.68 Å (145°), all opposed.", "This is the lowest state found from 32 collinear starts. The list's distances and energies, per Fe or Cr atom, are from rougher runs with fewer k-points, on the structure relaxed from parallel spins. With the two compared states relaxed and with the full k-points, this state lies 103 meV per Fe or Cr atom below parallel spins. The list leaves out further states, from −85 up. In the list, the state at −18.8 is a metal.", "In its magnetic order, a distortion strains the crystal by up to 0.3% and shifts atoms by up to 0.01 Å, which is averaged out in the structure that is given.", "The electrons with a U may settle in several states, and this is the lowest that a search found in this cell."]}}